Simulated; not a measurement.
{"formula": "SrB4S7", "space_group": "Pmn2_1", "property": "second-order optical susceptibility", "method": {"name": "r²SCAN perturbation theory to third order, for the electrons at low frequency with the ions held", "program": "The DFT code, with our own scripts for the figures over directions", "known_error": "In our tests on 17 crystals with gaps over 1.5 eV in r²SCAN, a main entry was typically 15% from the one measured with infrared light and at worst 3 times it, in NaNO₂, and small entries were far rougher."}, "notes": ["The response has local fields but no excitons, and keeps r²SCAN's own gap, which is about 3.2 eV on its k-mesh, though a mesh can miss the band edges.", "d is half of χ⁽²⁾, in Voigt's notation with x, y and z along a, b and c. Symmetry, and Kleinman's at low frequency, gives the entries that aren't listed, and all change sign in the inverted crystal.", "A powder's d is Kurtz and Perry's root mean square over orientations, which ignores phase matching. The largest d is a size, without its sign.", "Miller's ratio is the powder's d over the cube of the mean linear susceptibility.", "The remaining notes are on the crystal's structure and ground state.", "The gap in r²SCAN is typically 20 to 30% too narrow, by our tests."], "values": {"powder_d_pm_per_V": 7.86, "largest_d_with_pump_and_harmonic_polarised_alike_pm_per_V": 17.1, "light_polarised_for_that_d": "along c", "d_pm_per_V": {"d33": -17.1, "d31": 7.15, "d32": 4.35}, "refractive_indices_for_light_polarised": {"along a": 2.432, "along b": 2.417, "along c": 2.453}, "miller_ratio_pm_per_V": 0.066}, "structure": {"cell": {"a": 13.227, "b": 5.511, "c": 5.321}, "sites": [["Sr", "2a", 0, 0.1918, 0], ["B", "4b", 0.1232, 0.6716, 0.4073], ["B", "4b", 0.248, 0.1755, 0.4263], ["S", "2a", 0, 0.8172, 0.5263], ["S", "4b", 0.1252, 0.337, 0.5013], ["S", "4b", 0.1259, 0.7137, 0.0487], ["S", "4b", 0.2392, 0.8418, 0.549]], "relaxed_in": "r²SCAN", "starting_structure": "a calculated one from the Alexandria database"}, "ground_state": {"method": "r²SCAN", "program": "dft", "energy_above_hull_meV_per_atom": 15, "magnetic_order": "none"}, "run_times": {"this_property": ["r²SCAN DFPT Raman tensors and χ⁽²⁾ with their ground state (24 atoms, 18 k-points, 40-point k-mesh for the density and further k-points of its own for the field's response): 4.8 min on 16 vCPUs (AMD EPYC)."]}}